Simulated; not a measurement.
{"formula": "TlC6OF5", "space_group": "P-1", "property": "Seebeck coefficient against doping and temperature", "of": {"carriers": "electrons"}, "method": {"name": "Boltzmann equation at a constant relaxation time, on HSE06's bands with spin–orbit coupling, as our own script fitted them to its levels and r²SCAN's", "program": "The DFT code and BoltzTraP2 26.3.1", "known_error": "In our only tests with gaps over 1 eV in r²SCAN, on three oxides and TiCoSb, whose gaps reach 2.2 eV, it fell short of all 14 measured coefficients, typically by a third. Our checks add no k-points between the lines that a note describes, so a value can occasionally be off by several times what they show, above all where many bands cross near an edge, as in a supercell."}, "notes": ["Each mass is that of one parabolic band with as many electrons and the same conductivity or Seebeck coefficient.", "The values without an axis are for grains of all orientations side by side. In so low a symmetry the axes are the conductivity's principal ones, which are found anew at each doping and temperature.", "While one sign of carrier conducts, the coefficient depends on how the relaxation time changes with energy, and not on its length. The second set of values has scattering in proportion to the density of states, which in doped crystals missed measurements by more, nearly always falling short, and sometimes had the wrong sign.", "The highest power factor is sought among the dopings of 10¹⁷ to 10²¹ per cm³ that give the coefficient the carriers' own sign, and leave the Fermi level within 0.5 eV of the gap.", "Doping only moves the Fermi level in the static crystal's bands, which is crude at 10²¹ per cm³. Phonon drag and polarons are left out, and whether the crystal can be so doped or so heated isn't calculated.", "The remaining notes are on the crystal's structure and ground state.", "The gap in r²SCAN+rVV10 is typically 20 to 30% too narrow, by our tests."], "values": {"net_doping_per_cm3": [1e+18, 1e+19, 1e+20, 1e+21], "seebeck_coefficient_microvolt_per_K": {"300 K": [-449, -255, -94, -21], "600 K": [-540, -343, -160, -48], "900 K": [-594, -397, -208, -74]}, "seebeck_coefficient_with_scattering_by_density_of_states_microvolt_per_K": {"300 K": [-402, -211, -62, 2], "600 K": [-488, -292, -114, 1], "900 K": [-538, -340, -152, -8]}, "seebeck_coefficient_by_axis_microvolt_per_K": {"best conducting": {"300 K": [-449, -256, -95, -26], "600 K": [-542, -346, -163, -61], "900 K": [-599, -402, -214, -92]}, "second": {"300 K": [-450, -256, -96, -20], "600 K": [-544, -347, -165, -41], "900 K": [-601, -403, -214, -61]}, "third": {"300 K": [-446, -252, -89, -12], "600 K": [-531, -334, -148, -32], "900 K": [-578, -380, -188, -52]}}, "conductivity_over_relaxation_time_1e18_per_ohm_m_s": {"300 K": [0.039, 0.39, 3.8, 26], "600 K": [0.037, 0.37, 3.6, 26], "900 K": [0.035, 0.35, 3.4, 25]}, "conductivity_over_relaxation_time_by_axis_1e18_per_ohm_m_s": {"best conducting": {"300 K": [0.045, 0.45, 4.3, 35], "600 K": [0.043, 0.43, 4.2, 34], "900 K": [0.041, 0.41, 4.0, 33]}, "second": {"300 K": [0.042, 0.42, 4.1, 32], "600 K": [0.041, 0.4, 4.0, 31], "900 K": [0.039, 0.39, 3.8, 28]}, "third": {"300 K": [0.031, 0.31, 2.9, 12], "600 K": [0.029, 0.28, 2.6, 12], "900 K": [0.025, 0.25, 2.3, 12]}}, "fermi_level_above_the_conduction_band_bottom_eV": {"300 K": [-0.07, -0.01, 0.1, 0.43], "600 K": [-0.2, -0.07, 0.08, 0.41], "900 K": [-0.35, -0.16, 0.04, 0.39]}, "conductivity_mass_in_electron_masses": {"300 K": [0.72, 0.72, 0.75, 1.1], "600 K": [0.75, 0.76, 0.78, 1.1], "900 K": [0.81, 0.81, 0.84, 1.1]}, "seebeck_mass_in_electron_masses": {"300 K": [0.71, 0.71, 0.72, 0.7], "600 K": [0.72, 0.72, 0.72, 0.81], "900 K": [0.73, 0.73, 0.74, 0.84]}, "highest_power_factor_over_relaxation_time_1e10_W_per_m_K2_s": {"300 K": 3.5, "600 K": 9.3, "900 K": 16}, "doping_at_that_power_factor_per_cm3": {"300 K": 5e+19, "600 K": 1e+20, "900 K": 2e+20}, "seebeck_coefficient_at_that_power_factor_microvolt_per_K": {"300 K": -132, "600 K": -142, "900 K": -144}, "gap_of_these_bands_eV": 3.54}, "structure": {"cell": {"a": 4.161, "b": 8.913, "c": 9.683, "alpha": 109.17, "beta": 102.21, "gamma": 88.6}, "sites": [["Tl", "2i", 0.1975, 0.344, 0.3215], ["C", "2i", 0.0097, 0.8825, 0.3057], ["C", "2i", 0.0241, 0.2258, 0.6232], ["C", "2i", 0.2023, 0.1278, 0.8288], ["C", "2i", 0.2679, 0.3501, 0.6801], ["C", "2i", 0.4462, 0.2485, 0.8895], ["C", "2i", 0.4768, 0.3555, 0.8164], ["O", "2i", 0.2927, 0.454, 0.6127], ["F", "2i", 0.1715, 0.0232, 0.8979], ["F", "2i", 0.1918, 0.7869, 0.5063], ["F", "2i", 0.252, 0.9959, 0.3648], ["F", "2i", 0.2789, 0.5309, 0.1214], ["F", "2i", 0.3446, 0.7394, 0.9811]], "relaxed_in": "r²SCAN+rVV10", "starting_structure": "a measured one from the Crystallography Open Database"}, "ground_state": {"method": "r²SCAN+rVV10", "program": "dft", "energy_above_hull_meV_per_atom": 357, "magnetic_order": "none"}, "notes_on_the_results": {"notes": ["The bands are r²SCAN's, corrected by a fit to HSE06's own levels at 40 k-points. Near the edges the fit misses a point that is left out of it by about 1 meV, on average.", "The bands have a gap of 3.54 eV, against a gap of 2.73 eV in r²SCAN with spin–orbit coupling.", "Within 0.3 eV of their bottom, the conduction bands have minima at the zone-boundary point k = (0, 0.5, −0.5) (one valley). Here k is in the reciprocal axes of the conventional cell. Valleys with a barrier of under 15 meV between them count as one. Where two bands cross, the interpolation can make the crossing look like a valley.", "The sums count the calculated bands' states within 1.2 eV of the band edges, with BoltzTraP2's limit on the Fermi function's argument (fd._FD_XMAX) set to 60. For the second set, our script finds the mean squared velocity at each energy in bins of 0.005 meV, on up to eight randomly shifted k-meshes.", "BoltzTraP2 interpolated the bands from 900 k-points that symmetry leaves distinct, and misses further points near the edges by about 1 meV. The crystal's lattice planes lie up to 8.9 Å apart, so each k-point near a band edge was put on a line of 16 across the zone, at right angles to those planes. As a check, the sums were repeated with lines of half as many, and with a Fourier series that is smoother from one line to the next, each time with other random shifts. That changes the given tables of Seebeck coefficients and conductivities by 1% or less, with a coefficient's size taken as at least 86 μV/K and at most 500.", "The remaining notes are on the crystal's structure and ground state.", "Its volume ends 5% smaller than in the measured structure from which it began. The calculation leaves out thermal and zero-point expansion."]}, "run_times": {"this_property": ["r²SCAN single point, 2 runs (26 atoms): 7 s (36 k-points) and 14 s (128 k-points) on 16 vCPUs (AMD EPYC).", "r²SCAN single point with band energies, 3 runs (26 atoms, 36 k-points): from 9 s (bands at 30 k-points) to 22 s (bands at 128 k-points) on 16 vCPUs (AMD EPYC), summing to 42 s.", "r²SCAN+SOC single point with band energies, 4 runs (26 atoms, 36 k-points): from 19 s (bands at 58 k-points) to 67 s (bands at 68 k-points) on 16 vCPUs, summing to 2.2 min.", "Gaussian-process model of a hybrid's correction to the bands, 3 runs: 1 s each on 4 vCPUs, summing to 3 s.", "HSE06+SOC single point with band energies, 3 runs (26 atoms, 16 k-points, light settings): from 1.9 min (bands at 9 k-points) to 3.3 min (bands at 12 k-points) on 32 vCPUs (Intel Xeon), summing to 7.7 min.", "r²SCAN+SOC single point with band energies, 9 runs (26 atoms, 36 k-points): from 41 s (bands at 85 k-points) to 2.8 min (bands at 86 k-points) on 16 vCPUs (Intel Xeon), summing to 14 min.", "BoltzTraP2, band interpolation and Boltzmann transport, 3 runs (26 atoms, 9 bands): from 15 s (452 irreducible k-points) to 29 s (900 irreducible k-points) on 4 vCPUs (AMD EPYC), summing to 59 s.", "BoltzTraP2, band interpolation and search for valleys (26 atoms, 9 bands, 135 irreducible k-points): 3 s on 4 vCPUs (AMD EPYC).", "Together these used 8.7 vCPU-hours."]}}